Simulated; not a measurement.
{"formula": "In9Ga2Sn", "space_group": "P4/mmm", "property": "Bader charges", "method": {"name": "r²SCAN, with Bader's analysis of the density", "program": "our DFT code", "known_error": "In our tests on over 100 crystals, our DFT code's and VASP's mean charges of an element differed by 0.01 e in the median, and by about 0.3 e at most, in perchlorates, where our DFT code's match a calculation with all the electrons."}, "notes": ["A Bader charge is not an oxidation state: in a salt it's usually smaller, and in an alloy it also counts how the atoms share the space.", "Our own script averages the atoms' charges, and gives any maximum of the density on a bond between two like atoms of a non-metal or metalloid to those atoms.", "Electrons between the atoms, as in an electride, count as an atom's unless the density has a maximum there.", "The values leave out spin–orbit coupling.", "The remaining notes are on the crystal's structure and ground state.", "r²SCAN puts grey tin, the reference for Sn, about 0.1 eV per atom too far below white tin, the metal (against the real difference in Mehl et al., arXiv:2010.07168). So a metal's formation energy can be about 0.1 eV too high for each Sn atom, as our fit to measured intermetallics also finds, with a wide scatter. That changes its energy above the hull only where elemental Sn is a competing phase."], "structure": {"cell": {"a": 4.519, "c": 14.726}, "sites": [["In", "1a", 0, 0, 0], ["In", "2e", 0, 0.5, 0.5], ["In", "2g", 0, 0, 0.3381], ["In", "4i", 0, 0.5, 0.176], ["Ga", "2h", 0.5, 0.5, 0.3406], ["Sn", "1c", 0.5, 0.5, 0]], "relaxed_in": "r²SCAN", "starting_structure": "a calculated one from the Alexandria database"}, "values": {"mean_charges_e": {"In": 0.05, "Ga": -0.14, "Sn": -0.15}, "mean_basin_volumes_Å3": {"In": 25.2, "Ga": 22.7, "Sn": 28.6}}, "ground_state": {"method": "r²SCAN", "program": "our DFT code", "energy_above_hull_meV_per_atom": 75, "magnetic_order": "none"}, "notes_on_the_results": {"notes": ["The remaining notes are on the crystal's structure and ground state.", "The crystal's relaxation began in space group P2/m with 12 atoms in the primitive cell, and ended within 0.03 Å of the higher symmetry of space group P4/mmm."]}, "run_times": {"this_property": ["Our DFT code, r²SCAN single point with Bader charges (12 atoms, 324 k-points): 33 s on 16 vCPUs (Intel Xeon)."]}}